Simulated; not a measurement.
{"formula": "Ca2FeO4", "space_group": "Cmce", "property": "electric field gradients and quadrupole couplings", "method": {"name": "r²SCAN+U (U = 2.5 eV on Fe)", "program": "dft", "known_error": "In our tests on 74 crystals, none a known magnet or with a U, 83 quadrupole couplings lay typically 10% from the measured ones, but small ones can be far off, and in four salts with nearly degenerate d orbitals Fe's Mössbauer splittings were mostly 1.6 to 3 times too large."}, "notes": ["The gradients are for atoms at rest. Vzz is the tensor's principal value of largest size. A coupling is the size of eQVzz/h, for the isotope's tabulated quadrupole moment Q (Stone, IAEA, INDC(NDS)-0833, 2021). A site's number counts its element's sites in the structure's order.", "The gradients are those of the magnetic state, whose order, uneven filling of the orbitals or slight distortion can give a site a gradient or an asymmetry that the structure's symmetry forbids. Where it makes a site's atoms differ, the largest is given. An NQR line leaves out the hyperfine field of that order, which would split it.", "The remaining notes are on the crystal's structure and ground state.", "r²SCAN+U can choose the wrong magnetic order, or give one to a crystal that really has none."], "caution": "The crystal's structure or ground state is in some doubt; see the notes after the results.", "values": {"sites": {"Ca": {"Vzz_1e21_V_per_m2": -2.35, "asymmetry": 0.41, "isotope": "43Ca", "quadrupole_coupling_size_MHz": 2.32, "highest_NQR_line_MHz": 0.487}, "Fe": {"Vzz_1e21_V_per_m2": -1.53, "asymmetry": 0.43}, "O1": {"Vzz_1e21_V_per_m2": 10.7, "asymmetry": 0.16, "Vzz_axis": "towards a neighbouring Fe", "isotope": "17O", "quadrupole_coupling_size_MHz": 6.6, "highest_NQR_line_MHz": 1.97}, "O2": {"Vzz_1e21_V_per_m2": 6.76, "asymmetry": 0.19, "Vzz_axis": "towards a neighbouring Fe", "isotope": "17O", "quadrupole_coupling_size_MHz": 4.18, "highest_NQR_line_MHz": 1.25}}}, "structure": {"cell": {"a": 5.306, "b": 11.613, "c": 5.419}, "sites": [["Ca", "8f", 0, 0.1435, 0.4843], ["Fe", "4a", 0, 0, 0], ["O", "8e", 0.25, 0.4845, 0.25], ["O", "8f", 0, 0.1639, 0.0462]], "relaxed_in": "r²SCAN+U (U = 2.5 eV on Fe)", "starting_structure": "a calculated one, made by putting other elements into a structure from the Materials Project or the Crystallography Open Database and relaxing it with the learned potential PET-OMat"}, "ground_state": {"method": "r²SCAN+U", "program": "dft", "energy_above_hull_meV_per_atom": 1, "magnetic_order": "antiferromagnetic", "kind_of_order_is_decided_in_this_method": false}, "notes_on_the_results": {"notes": ["By Löwdin's projections, O1's p orbital along the axis of Vzz holds 1.52 electrons, and the two across it 1.76 each on average; O2's p orbital along the axis of Vzz holds 1.56 electrons, and the two across it 1.74 each on average. These counts move charge from anions to cations, so they compare only between sites with like neighbours, and to about 0.03 electron. In our tests such counts followed large changes of a gradient, but not always those of about 10%.", "The remaining notes are on the crystal's structure and ground state.", "The magnetic order is undecided, since the lowest states are too close to rank with confidence.", "The electrons with a U may settle in several states, and this is the lowest that a search found in this cell.", "The crystal comes out as a metal with its U, which suits insulators: a U favours moments, and an order of charges or orbitals that would open a gap can be missed."]}, "run_times": {"this_property": ["r²SCAN+U single point with electric field gradients (28 atoms, 144 k-points, spin-polarised): 26 s on 16 vCPUs (AMD EPYC).", "r²SCAN+U single point (28 atoms, 144 k-points, spin-polarised): 39 s on 16 vCPUs (AMD EPYC).", "Together these used 17 vCPU-minutes."]}}